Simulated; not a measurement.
{"fragment": "H", "formula": "H", "covered_by": "(Cp)*, 3 in the cell, or 1.9 a nm²", "abbreviations": {"Cp": "cyclopentadienyl, C5H5"}, "face": "CoSi(100)", "about": "Part of a network of reactions for the thermal atomic layer deposition of CoSi on itself. The slab was cut from the crystal at rev-vdW-DF2's lattice (a = 4.419 Å), and is 7.5 Å thick, with its lowest 50% of atoms held and Co and Si outermost. In rev-vdW-DF2 it had the lowest surface energy, by only 1 to 3%, of 29 endings of 6 low-index faces that aren't polar, each in its smallest cell, at chemical potentials midway between those of the film's equilibria with its two neighbouring solids. In rev-vdW-DF2's tests of this slab with Cl, CO and an adatom, a finer k-mesh than the energies' moved an energy of adsorption by up to 0.008 eV (0.5%), a wider cell (where the site was the same) by 0.005 eV (0.3%), and more held layers by 0.01 eV (0.7%), where the percentages are of those energies' mean size. The clean slab has no moment in rev-vdW-DF2, but r²SCAN+rVV10 has a magnetic state that is 20 meV an atom lower, which isn't used.", "method": "Plane-wave PAW DFT in our DFT code. rev-vdW-DF2 made the structures and vibrations, from starts that learned potentials proposed, and r²SCAN+rVV10, optB88-vdW and RPBE are single points on those structures. optB88-vdW is close kin to rev-vdW-DF2, so their agreement shows little. RPBE has no dispersion, so it binds large fragments too weakly, to the slab and to each other. A star marks what is adsorbed. Energies are electronic, with no zero-point energy unless they say so. PET-MAD ran with D3 dispersion. The slab is Co64Si64, with its lowest 64 atoms held, in a cell of 1.56 nm² by 22.5 Å, with a dipole correction. Its k-mesh is 2×2 shifted for structures and 2×2 shifted for energies, which are extrapolated from a Gaussian smearing of 0.2 eV. Each energy had a search for lower electronic states. rev-vdW-DF2's also tested for a magnet, and the other methods have spin only where it found one. In a bond or a structure the slab's atoms are marked (s) and the layer's (l), and z is from the slab's highest atom under the layer alone. Atoms count as bonded within 1.22 times the sum of their covalent radii plus 0.1 Å, and hollows of different stacking aren't told apart. Wavenumbers are with the slab held still, so by the reduced mass the stretch of a bond to one of its atoms is too low, by up to about half where that atom is much the lighter. The layer is held still too, so the stretch of a heavy atom's bond to one of its light atoms can be several times too low. The layer's copies are spectators, and whatever the equation names is added to them. Every structure has that same count, which stay whole on the slab but are arranged anew, and its energy is taken against the layer alone, as its own search arranged it, which needn't be the lowest way. What is added can squeeze the spectators into the rest of a small cell, which can cost more than on a wide face at this coverage. Only a metal atom that is added, bare or in a complex, may bond to spectators, and not if one of its ligands is their like. Any other bond to one counts as another species, and so as another step. Whether such a layer would form, or last at a process's temperature, isn't tested here.", "the_layer_alone_in_rev-vdW-DF2": {"copies_by_their_bonds": {"C to 1 Co (×2); C to 1 Si": 3}}, "known_errors": ["Against 9 binding energies of H, O and small molecules on Ru, Rh and Ir, derived from measurements, the mean absolute error was 0.33 eV (29% of the mean size) in rev-vdW-DF2, 0.49 (43%) in r²SCAN+rVV10, 0.33 (29%) in optB88-vdW and 0.29 (25%) in RPBE. In rev-vdW-DF2, all of them were too strong. RPBE's error is mostly that of NH₃ and two alkanes, which it binds too weakly or not at all. In rev-vdW-DF2, 7 differences between them of over 0.2 eV (0.61 on average) were 25% off, and 100% had the right sign. So rev-vdW-DF2 missed our pass mark (0.2 eV and 25%, with differences under 50% off and 85% right in sign). Trends between faces are barely tested. No measured case had a halogen, a precursor or a large ligand, or was on Mo or a compound.", "That check is of clean faces. Among spectators only two values were checked, water's binding among O on Ru and CO's barrier to burning among O on Rh (with 0.44 of a layer, against the measured 0.5), and the mean absolute error was 0.18 eV (20% of the mean size) in rev-vdW-DF2, 0.33 (37%) in r²SCAN+rVV10, 0.18 (21%) in optB88-vdW and 0.27 (30%) in RPBE. These are too few for a pass.", "A lower arrangement may exist. A fragment that is no step's reactant has seldom had such a start.", "Of 161 random states and tops on covered faces, a search twice as long from another seed found one lower by over 0.1 eV for 29 (18%), by 1.12 eV at most, and only a higher one for 25. It found one for 1 of the 2 that had none.", "In 14 random cases with no spin in the narrower cells, VASP's r²SCAN+rVV10 gave the saddles' heights over their two ends within 0.008 eV of this program's on average (1.0% of their mean size), and 0.04 eV at worst."], "search": "The learned potential PET-MAD relaxed 72 starts, and then 32 changes to the lowest. Some were set aside, as it bonded to a spectator (7 starts). Another learned potential relaxed the lowest again. DFT relaxed 4 of the proposed structures.", "reaction": "0.5 H2(g) → H*", "its_energy_eV": {"covered": {"rev-vdW-DF2": -0.25, "r²SCAN+rVV10": -0.34, "optB88-vdW": -0.25, "RPBE": -0.11, "range": "0.23 eV, 97% of their mean size (0.09 eV without RPBE)", "signs": "agree"}, "clean": {"rev-vdW-DF2": -0.22, "r²SCAN+rVV10": -0.29, "optB88-vdW": -0.19, "RPBE": -0.12}}, "rise_from_the_clean_face_eV": {"rev-vdW-DF2": -0.03, "r²SCAN+rVV10": -0.05, "optB88-vdW": -0.06, "RPBE": 0.01, "range": "0.07 eV, of values near zero (0.03 eV without RPBE)", "signs": "too near zero to tell"}, "in_rev-vdW-DF2": {"bonded": "H to 1 Co", "bonded_on_the_clean_face": "H to 1 Co and 1 Si", "bonds_to_the_slab_Å": {"H1–Co(s)": [1.51]}, "bader_charge_e": -0.22, "work_function_eV": {"the_layer_alone": 4.33, "with_it": 4.4}, "wavenumbers_cm-1": "342 382 1819", "to_the_nearest_spectators_Å": ["H1–H(l) 2.66", "H1–H(l) 2.78", "H1–H(l) 3.44"], "structure_Å": "H1 0.00 0.00 1.36; Co(s) 0.08 -0.26 -0.12; H(l) 2.02 1.60 2.01; H(l) -2.33 -0.72 2.71; H(l) -1.81 2.77 2.33"}, "notes": ["Some of the clean face's values are from a cell of another width."], "run_times": ["a search for a fragment's layers with the learned potential PET-MAD (228 atoms): 5,561 s on 16 vCPUs (AMD EPYC).", "anneals by molecular dynamics, and relaxations with a learned potential, and not DFT (158 atoms): 165 s on one shared H100.", "relaxations with a learned potential, and not DFT, 2 runs (158 to 159 atoms): 2 s each on one shared H100.", "rev-vdW-DF2 relaxation of a slab in our DFT code, 8 runs (158 to 159 atoms): 194 to 277 s each on 16 vCPUs (AMD EPYC, Intel Xeon).", "rev-vdW-DF2 single point on a slab in our DFT code, with a search for lower electronic states, 5 runs (158 to 159 atoms): 40 to 3,992 s each on 16 vCPUs (AMD EPYC, Intel Xeon).", "a search for a fragment's poses with the learned potential PET-MAD (129 atoms): 104 s on 16 vCPUs (Intel Xeon).", "a search for a fragment's poses among spectators with the learned potential PET-MAD (159 atoms): 662 s on 16 vCPUs (Intel Xeon).", "r²SCAN+rVV10 single point on a slab in our DFT code, with a search for lower electronic states, 2 runs (158 to 159 atoms): 244 to 285 s each on 16 vCPUs (AMD EPYC).", "optB88-vdW single point on a slab in our DFT code, with a search for lower electronic states, 2 runs (158 to 159 atoms): 48 to 55 s each on 16 vCPUs (AMD EPYC).", "RPBE single point on a slab in our DFT code, with a search for lower electronic states, 2 runs (158 to 159 atoms): 31 to 124 s each on 16 vCPUs (AMD EPYC, Intel Xeon).", "rev-vdW-DF2 force constants of an adsorbate by finite differences in our DFT code (159 atoms): 178 s on 16 vCPUs (Intel Xeon)."]}